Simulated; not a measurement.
{"formula": "Mn3Ga2Al2", "space_group": "C2/m", "property": "magnetic moments under pressure", "method": {"name": "r²SCAN, from cells of slightly less and more volume with the shape and atoms relaxed, at 0 K", "program": "dft", "known_error": "In our tests of r²SCAN on three strongly magnetic metals, the net moment's fall with pressure was within 12% of the measured one in two of them, but three times too small in YFe₂, and in 29 crystals whose d ln m/d ln V was 1 or more, another meta-GGA found no magnetic order in half, and typically differed by a factor of two in the rest."}, "notes": ["r²SCAN can give V, Cr or Mn moments that are too large, or that the real metal lacks, and may then make it far too soft. In one test, on ten metals in which a third or more of the atoms were of those elements and had at least 1 μB, three bulk moduli were 24 to 43% below the measured ones, and the rest within 18%.", "The remaining notes are on the crystal's structure and ground state.", "r²SCAN can give a metal moments that are too large, or that the real one lacks, and can choose the wrong order.", "r²SCAN's large moments on Mn made several metals' volumes over 5% too large in our tests."], "values": {"log_moment_slope_with_log_volume": 0.92, "hydrostatic_bulk_modulus_GPa": 98.5}, "structure": {"cell": {"a": 8.371, "b": 3.798, "c": 6.344, "beta": 101.2}, "sites": [["Mn", "2a", 0, 0, 0], ["Mn", "4i", 0.4227, 0, 0.2854], ["Ga", "4i", 0.2897, 0, 0.8614], ["Al", "4i", 0.1366, 0, 0.4236]], "relaxed_in": "r²SCAN", "starting_structure": "a calculated one from the Alexandria database"}, "ground_state": {"method": "r²SCAN", "program": "dft", "energy_above_hull_meV_per_atom": 37, "magnetic_order": "antiferromagnetic"}, "notes_on_the_results": {"notes": ["With 2% less and more volume (steps of 0.02 in ln V), and the shape and atoms relaxed, in the same magnetic order, the pressure changes by +2.06 and −1.88 GPa, which is a bulk modulus of 98.5 GPa. Each 1% of volume changes a by 0.34%, b by 0.33% and c by 0.33%, and the angles too.", "The integral of the spin density's size, which is 1.54 μB per atom, changes by −1.87% when squeezed and by +1.83% when stretched, so d ln m/d ln V is 0.92."]}, "run_times": {"this_property": ["r²SCAN relaxation in a fixed cell, 7 runs (14 atoms, 432 k-points, spin-polarised): from 20 s (1 step) to 47 s (3 steps) on 16 vCPUs (AMD EPYC), summing to 3.5 min."]}}